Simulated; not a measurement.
{"formula": "LiTa3O8", "space_group": "C2/c", "property": "point defect", "of": {"defect": "Mg on Li's site"}, "method": {"name": "HSE06 supercell at one k-point, with the atoms held where r²SCAN left them after a search in PBEsol, and corrected for its size", "program": "VASP 6.6.1, with our DFT code for the band gap and the permittivities, and pydefect 0.10.1 for the correction"}, "notes": ["Charges from +1 to −1 were calculated, in a supercell of 96 atoms whose images lie 10.1 Å apart. There, at one mean-value k-point, away from Γ, VASP relaxed ten defect structures with PBEsol, and then, with r²SCAN, the best at each charge that the defect held. A relaxation stops, often at its first step in the second functional, once it is predicted to gain under 4 meV more in the first or 8 meV in the second, and that gain is counted. One that runs out of steps may have up to 50 meV left. The size correction (after Kumagai and Oba) uses a static permittivity of 24 to 30 by axis.", "Only the nearest neighbours are listed, so longer bonds may be left out.", "In such a compound of Ta, HSE06's gap may be too wide as well as too narrow, and the levels' depths err with it.", "The remaining notes are on the crystal's structure and ground state.", "In a wide-gap oxide of Ti, V, Nb, Ta, Mo or W, the gap in r²SCAN is typically 0 to 15% below the measured edge of absorption, by our tests."], "caution": "Some of these results are doubtful; see the notes after them.", "structure": {"cell": {"a": 9.429, "b": 11.566, "c": 5.045, "beta": 90.94}, "sites": [["Li", "4e", 0, 0.1572, 0.25], ["Ta", "4e", 0, 0.6692, 0.25], ["Ta", "8f", 0.2406, 0.0868, 0.7463], ["O", "8f", 0.1166, 0.3219, 0.0754], ["O", "8f", 0.1167, 0.1969, 0.6048], ["O", "8f", 0.1325, 0.4365, 0.5817], ["O", "8f", 0.1461, 0.0491, 0.064]], "relaxed_in": "r²SCAN", "starting_structure": "a measured one from the Crystallography Open Database"}, "values": {"host_band_gap_eV": 4.94, "stable_charges": [1, 0], "further_charges_may_be_stable": true, "transition_levels": [{"charges": "+1/0", "above_valence_band_eV": null, "below_conduction_band_eV": null}]}, "ground_state": {"method": "r²SCAN", "program": "our DFT code", "energy_above_hull_meV_per_atom": 0, "magnetic_order": "none"}, "notes_on_the_results": {"notes": ["VASP then ran HSE06 on two of the defect's structures and on the perfect cell, with the atoms held. Those are the states that were stable in r²SCAN or might become so, and the hybrid hasn't tested any other charge. The valence-band top is the perfect cell's highest level, moved by r²SCAN's step from its k-point to the true top, and the gap of 4.9 eV is HSE06's by our DFT code. These values leave out spin–orbit coupling, which narrows the ground state's gap by 0.03 eV.", "A carrier is widely spread in the hybrid. In so small a cell its exchange with itself and the size correction then make its level too deep, so that isn't settled.", "As the Fermi level rises through the gap, the defect's charge goes from +1 to 0. (+1/0) isn't settled, and came out 4.90 eV above the valence-band top and 0.04 eV below the conduction-band bottom. No negative state was found to be stable in the gap (but no starting structure put a second electron into the first one's distortion).", "Counting from the valence-band top, the study from r²SCAN's energies, in the same gap, has (+1/0) at 4.68 eV. That study's energy at a charge of 0 isn't plain r²SCAN's, whose self-interaction tends to spread a carrier. The trapped electron's energy is taken from its orbital, as calculated in the same structure without that carrier.", "At a charge of +1, it has 6 O at 2.07 to 2.22 Å, where Li had 6 O at 2.09 to 2.38 Å. At a charge of 0, with one unpaired electron and 49% of the atoms' spin on one Ta, it has 6 O at 2.06 to 2.21 Å, where Li had 6 O at 2.09 to 2.38 Å.", "At a charge of 0 a carrier has a wide orbital, which in so small a cell gains up to 0.12 eV too much by exchange with itself, so it may be bound that much less.", "At a charge of −1 the extra electrons spread widely from each of the search's usual starting structures that settled in PBEsol, whose conduction band lies too low. So four distorted starting structures were relaxed again at a k-point where that band lies 0.20 eV higher. None gave a settled structure with those electrons localised in the gap. A DX centre isn't ruled out.", "The remaining notes are on the crystal's structure and ground state.", "The crystal's relaxation moved far from the starting structure."], "on_the_method": {"known_error": "Twenty donors' levels were 0.13 eV from measured ones on average, but the eight deeper than 0.1 eV were 0.3 off and the worst 1.2."}}, "run_times": {"this_property": ["Our DFT code, r²SCAN single point (24 atoms, 36 k-points): 11 s on 4 vCPUs (AMD EPYC).", "Our DFT code, HSE06 single point with band energies (24 atoms, 24 k-points, bands at 3 k-points): 90 s on 16 vCPUs (AMD EPYC).", "Our DFT code, r²SCAN single point with band energies (24 atoms, 90 k-points, bands at 4 k-points): 9 s on 16 vCPUs (AMD EPYC).", "Our DFT code, r²SCAN DFPT Γ-point phonons, permittivity and Born charges with their ground state (24 atoms, 36 k-points, further k-points of its own for the field's response): 46 s on 16 vCPUs (AMD EPYC).", "pydefect, finite-size charge corrections, 17 runs: 2 to 3 s each on 4 vCPUs, summing to 43 s.", "Its runs, timed or not, include those on the perfect crystal, and the semilocal search for the defect's structures."]}}